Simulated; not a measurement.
{"formula": "ZnAs2", "space_group": "P4_32_12", "property": "electric field gradients and quadrupole couplings", "method": {"name": "r²SCAN", "program": "dft", "known_error": "In our tests on 74 crystals, 83 quadrupole couplings of various elements lay typically 10% from the measured ones, and within 25% four times in five, though small ones can be far off."}, "notes": ["The gradients are for atoms at rest. Vzz is the tensor's principal value of largest size. A coupling is the size of eQVzz/h, for the isotope's tabulated quadrupole moment Q (Stone, IAEA, INDC(NDS)-0833, 2021). A site's number counts its element's sites in the structure's order.", "The remaining notes are on the crystal's structure and ground state.", "The gap in r²SCAN is typically 20 to 30% too narrow, by our tests."], "values": {"sites": {"Zn": {"Vzz_1e21_V_per_m2": -1.42, "asymmetry": 0.11, "isotope": "67Zn", "quadrupole_coupling_size_MHz": 4.19, "highest_NQR_line_MHz": 1.25}, "As1": {"Vzz_1e21_V_per_m2": -23.0, "asymmetry": 0.69, "Vzz_axis": "at 90° to its shortest bond (to As)", "isotope": "75As", "quadrupole_coupling_size_MHz": 173, "highest_NQR_line_MHz": 93.1}, "As2": {"Vzz_1e21_V_per_m2": -21.6, "asymmetry": 0.63, "Vzz_axis": "at 88° to its shortest bond (to As)", "isotope": "75As", "quadrupole_coupling_size_MHz": 162, "highest_NQR_line_MHz": 86.4}}}, "structure": {"cell": {"a": 5.378, "c": 19.338}, "sites": [["Zn", "8b", 0.14, 0.3498, 0.1983], ["As", "8b", 0.004, 0.9796, 0.8736], ["As", "8b", 0.1728, 0.6886, 0.4455]], "relaxed_in": "r²SCAN", "starting_structure": "a guess, made by putting other elements into another crystal's structure, and relaxing or resizing it with learned potentials"}, "ground_state": {"method": "r²SCAN", "program": "dft", "energy_above_hull_meV_per_atom": 0, "magnetic_order": "none"}, "notes_on_the_results": {"notes": ["By Löwdin's projections, As1's p orbital along the axis of Vzz holds 1.60 electrons, and the two across it 1.08 each on average; As2's p orbital along the axis of Vzz holds 1.58 electrons, and the two across it 1.08 each on average. These counts move charge from anions to cations, so they compare only between sites with like neighbours, and to about 0.03 electron. In our tests such counts followed large changes of a gradient, but not always those of about 10%."]}, "run_times": {"this_property": ["r²SCAN single point with electric field gradients (24 atoms, 64 k-points): 59 s on 4 vCPUs (AMD EPYC).", "r²SCAN single point (24 atoms, 64 k-points): 2.3 min on 4 vCPUs (AMD EPYC).", "Together these used 13 vCPU-minutes."]}}